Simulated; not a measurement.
{"formula": "Mg5Zn2Ga5", "space_group": "C2/m", "property": "relaxed structure and formation energy", "method": {"name": "r²SCAN", "program": "dft", "known_error": "On alloys and other crystals with few anions or none in our tests, it missed measured formation enthalpies by 0.05 eV per atom and volumes by 1.5% on average. Its competing phases and elements may have used any of our builds. Put on one zero, their energies agreed within 0.13 meV per atom in nine of ten, but about one magnetic run in fifty ended in another state."}, "notes": ["A learned potential took the relaxation's first steps, and DFT finished it. No distortion of lower symmetry was looked for, except any that an order of spins or orbitals brings, so the crystal may be unstable against one.", "The hull is built from a list of measured and predicted phases of these elements, in the same method. Most of those were relaxed by a learned potential and then loosely by DFT, which in a few left the potential's cell as it was.", "The states at the Fermi level are averaged over about 0.1 eV.", "A label such as Mg1 counts that element's sites, in the structure's order.", "The formation energy is relative to hcp Mg, hcp Zn and α-Ga.", "Our list of phases has no other structure of this formula, so none was compared."], "structure": {"cell": {"a": 14.252, "b": 4.277, "c": 9.308, "beta": 128.95}, "sites": [["Mg", "2a", 0, 0, 0], ["Mg", "4i", 0.0973, 0, 0.4093], ["Mg", "4i", 0.1839, 0, 0.8321], ["Zn", "4i", 0.3498, 0, 0.7532], ["Ga", "2d", 0, 0.5, 0.5], ["Ga", "4i", 0.2653, 0, 0.327], ["Ga", "4i", 0.4361, 0, 0.1446]], "relaxed_in": "r²SCAN", "before_relaxation": {"source": "a calculated one from the Alexandria database", "space_group": "C2/m", "cell": {"a": 14.573, "b": 4.371, "c": 9.073, "beta": 128.04}, "sites": [["Mg", "2a", 0, 0, 0], ["Mg", "4i", 0.0944, 0, 0.4102], ["Mg", "4i", 0.182, 0, 0.8347], ["Zn", "4i", 0.3483, 0, 0.7473], ["Ga", "2d", 0, 0.5, 0.5], ["Ga", "4i", 0.2663, 0, 0.3287], ["Ga", "4i", 0.4348, 0, 0.1386]]}}, "values": {"formation_energy_eV_per_atom": -0.098, "energy_above_hull_meV_per_atom": 67, "cohesive_energy_eV_per_atom": 2.24, "band_gap_eV": 0.0, "states_at_fermi_level_per_eV_per_atom": 0.34, "unenhanced_sommerfeld_coefficient_mJ_per_K2_per_mol_of_atoms": 0.8, "density_g_per_cm3": 4.52, "volume_Å3_per_atom": 18.39, "magnetic_order": "none", "dimensions_of_bonding": 3, "is_polar": false, "nearest_neighbours_Å": {"Zn–Ga": 2.51, "Ga–Ga": 2.65, "Mg–Ga": 2.83, "Mg–Zn": 2.87}, "neighbours": {"Mg1": "4 Zn at 2.87 Å, 6 Ga (4 at 2.96 and 2 at 3.02 Å) and 2 Mg at 3.13 Å", "Mg2": "7 Ga at 2.90 to 2.97 Å, 3 Zn (1 at 2.95 and 2 at 2.98 Å) and 3 Mg (2 at 3.13 and 1 at 3.30 Å)", "Mg3": "7 Ga at 2.83 to 3.29 Å, 1 Zn at 2.88 Å and 4 Mg (1 at 3.13, 2 at 3.24 and 1 at 3.30 Å)", "Zn": "4 Ga (2 at 2.51, 1 at 2.56 and 1 at 3.02 Å) and 6 Mg at 2.87 to 2.98 Å", "Ga1": "4 Ga (2 at 2.65 and 2 at 2.83 Å) and 8 Mg (4 at 2.95 and 4 at 3.29 Å) [cuboctahedron]", "Ga2": "2 Zn at 2.51 Å, 1 Ga at 2.65 Å and 6 Mg (2 at 2.90, 3 at 2.94 and 1 at 3.02 Å)", "Ga3": "2 Zn at 2.56 and 3.02 Å, 1 Ga at 2.83 Å and 7 Mg at 2.83 to 2.97 Å"}, "shortest_distances_of_other_pairs_Å": {"Zn–Zn": 3.84}, "lowest_mixture_of_other_formulas": [{"formula": "MgGa", "space_group": "Cmcm", "share_of_atoms": 0.5, "formation_energy_eV_per_atom": -0.173, "structure_is_by_analogy": true}, {"formula": "MgGa2", "space_group": "P6_3/mmc", "share_of_atoms": 0.25, "formation_energy_eV_per_atom": -0.149, "structure_is_from": "the Materials Project"}, {"formula": "MgZn2", "space_group": "P6_3/mmc", "share_of_atoms": 0.25, "formation_energy_eV_per_atom": -0.165, "structure_is_from": "the Materials Project"}], "energy_above_that_mixture_meV_per_atom": 67}, "notes_on_the_results": {"notes": ["No moments survive from a start with parallel spins."]}, "run_times": {"relaxation_and_ground_state": ["The learned potential PET-MAD, first guess at the structure, which DFT may not use (12 atoms): 13 s on 4 vCPUs (Intel Xeon).", "r²SCAN single point, 2 runs (12 atoms): 15 s (144 k-points, light settings) and 17 s (48 k-points, spin-polarised) on 4 vCPUs (AMD EPYC).", "r²SCAN single point, 2 runs (12 atoms): 10 s (144 k-points, spin-polarised, light settings) and 12 s (432 k-points) on 16 vCPUs (AMD EPYC).", "r²SCAN relaxation, 2 runs (12 atoms): 22 s (200 k-points, 9 steps) and 37 s (432 k-points, 8 steps) on 16 vCPUs (AMD EPYC).", "r²SCAN single point with band energies (12 atoms, 225 k-points, bands at 309 k-points): 16 s on 16 vCPUs (AMD EPYC).", "Together these used 29 vCPU-minutes."]}}